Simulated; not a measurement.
{"formula": "C18H12N6O4Zn", "space_group": "C2", "property": "effective masses", "method": {"name": "r²SCAN+rVV10 without spin–orbit coupling or phonons, as the bare bands' conductivity masses, averaged over each edge's carriers at 300 K", "program": "The DFT code and BoltzTraP2 26.3.1"}, "notes": ["The layers lie in the bc plane.", "A carrier's mass is the harmonic mean over directions.", "The distance to the next band is the least at one k-point, among the states within 0.1 eV of the edge.", "A density-of-states mass gives the effective density of states at 300 K, and can lie under the conductivity mass where a band isn't parabolic.", "Coordinates of k are in the reciprocal axes of the conventional cell.", "The remaining notes are on the crystal's structure and ground state.", "The gap in r²SCAN+rVV10 is typically 20 to 30% too narrow, by our tests."], "caution": "Some of these results are doubtful; see the notes after them.", "values": {"electron_mass_mₑ": 8.5, "electron_masses_by_direction_mₑ": {"along b": 6.3, "at 5° from the normal to the bc plane": 8.7, "at 5° from c": 13}, "electron_mass_within_layers_mₑ": 8.5, "electron_density_of_states_mass_mₑ": 7.9, "effective_density_of_conduction_states_at_300_K_per_cm3": 5.6e+20, "conduction_bottom_at": "zone-boundary point k = (1, 0, −0.5)", "distance_to_the_next_conduction_band_eV": 0.03, "hole_mass_mₑ": 8.5, "hole_masses_by_direction_mₑ": {"along a": 5.4, "along b": 10, "normal to the ab plane": 15}, "hole_mass_within_layers_mₑ": 12, "hole_density_of_states_mass_mₑ": 5.9, "effective_density_of_valence_states_at_300_K_per_cm3": 3.6e+20, "valence_top_at": "zone-boundary point k = (1, 0, 0)", "distance_to_the_next_valence_band_eV": 0.02}, "structure": {"cell": {"a": 13.06, "b": 7.882, "c": 8.172, "beta": 94.35}, "sites": [["Zn", "2a", 0, -0.001, 0], ["C", "4c", 0.0907, 0.2446, 0.2424], ["C", "4c", 0.0887, 0.8967, 0.7168], ["C", "4c", 0.1166, 0.5906, 0.6458], ["C", "4c", 0.1183, 0.7614, 0.6012], ["C", "4c", 0.1314, 0.4655, 0.5309], ["C", "4c", 0.1404, 0.8066, 0.4428], ["C", "4c", 0.1469, 0.5144, 0.3709], ["C", "4c", 0.1545, 0.6835, 0.326], ["C", "4c", 0.1964, 0.3883, 0.1051], ["O", "4c", 0.0603, 0.8422, 0.8549], ["O", "4c", 0.0907, 0.0477, 0.6753], ["N", "4c", 0.1036, 0.1636, 0.1051], ["N", "4c", 0.148, 0.3874, 0.2479], ["N", "4c", 0.1714, 0.2539, 0.0174], ["H", "4c", 0.0385, 0.2057, 0.3318], ["H", "4c", 0.1013, 0.5569, 0.7701], ["H", "4c", 0.13, 0.3324, 0.5646], ["H", "4c", 0.1422, 0.9398, 0.4114], ["H", "4c", 0.1674, 0.7179, 0.2008], ["H", "4c", 0.2483, 0.4878, 0.0736]], "relaxed_in": "r²SCAN+rVV10", "starting_structure": "a measured one from the Crystallography Open Database"}, "ground_state": {"method": "r²SCAN+rVV10", "program": "dft", "energy_above_hull_meV_per_atom": 240, "magnetic_order": "none"}, "notes_on_the_results": {"notes": ["HSE06 puts the valence top at zone-boundary point k = (1, 0, −0.5), so the holes' masses may differ from these.", "The remaining notes are on the crystal's structure and ground state.", "Its volume ends 5% smaller than in the measured structure from which it began. The calculation leaves out thermal and zero-point expansion."], "on_the_method": {"known_error": "We have no test on bands as narrow as its electrons' and holes', whose masses depend strongly on the functional, and whose real carriers often hop as small polarons."}}, "run_times": {"this_property": ["r²SCAN+rVV10 single point with band energies, 6 runs (41 atoms, 24 k-points): from 9 s (bands at 1 k-point) to 86 s (bands at 320 k-points) on 16 vCPUs (AMD EPYC), summing to 4.4 min.", "BoltzTraP2, band interpolation and Boltzmann transport (41 atoms, 6 bands, 303 irreducible k-points): 4 s on 4 vCPUs (Intel Xeon).", "Together these used 70 vCPU-minutes."]}}